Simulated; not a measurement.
{"formula": "Ni2PtP", "space_group": "Cmcm", "property": "plasma frequency and Fermi velocity", "method": {"name": "r²SCAN", "program": "The DFT code and BoltzTraP2 26.3.1", "known_error": "In our tests on 28 metals, its plasma frequencies missed the measured ones by 13% in the median and were mostly too high, most of all in the magnets Fe and FeSn, at 1.7 and 2.6 times the measured."}, "notes": ["BoltzTraP2 interpolated the bands from 918 irreducible k-points. The sums over the Fermi surface are at 300 K, without spin–orbit coupling. The plasma frequency is Drude's, unscreened. All electrons are taken to have one mean free path λ, which isn't calculated. Correlations that make electrons heavier are left out."], "structure": {"cell": {"a": 3.483, "b": 8.255, "c": 6.612}, "sites": [["Ni", "8f", 0, 0.1472, 0.055], ["Pt", "4c", 0, 0.4469, 0.25], ["P", "4c", 0, 0.735, 0.25]], "relaxed_in": "r²SCAN", "starting_structure": "a calculated one from the Alexandria database"}, "values": {"plasma_frequency_eV": 4.18, "rms_fermi_velocity_1e5_m_per_s": 4.58, "resistivity_times_mean_free_path_1e-16_ohm_m2": 13.4, "lowest_plasma_frequency_eV": 3.53, "highest_plasma_frequency_eV": 5.22, "resistivity_times_mean_free_path_along_best_axis_1e-16_ohm_m2": 8.67, "resistivity_times_mean_free_path_along_worst_axis_1e-16_ohm_m2": 19.0}, "ground_state": {"method": "r²SCAN", "program": "dft", "energy_above_hull_meV_per_atom": 0, "magnetic_order": "none"}, "notes_on_the_results": {"notes": ["The plasma frequency is 5.22 eV along b, 3.56 along c and 3.53 along a, with a root mean square of 4.18. On their own k-mesh, these sums have 0.38 states per eV and atom at the Fermi level.", "The resistivity times λ is 8.67 × 10⁻¹⁶ Ω m² along b, 18.0 along c and 19.0 along a, with a harmonic mean of 13.4."]}, "run_times": {"this_property": ["r²SCAN single point with band energies (8 atoms, 480 k-points, bands at 144 k-points): 22 s on 4 vCPUs (AMD EPYC).", "r²SCAN single point with band energies, 4 runs (8 atoms, 480 k-points): from 10 s (bands at 380 k-points) to 21 s (bands at 918 k-points) on 16 vCPUs (AMD EPYC), summing to 54 s.", "BoltzTraP2, band interpolation and Boltzmann transport, 3 runs (8 atoms, 5 bands): from 5 s (144 irreducible k-points) to 11 s (918 irreducible k-points) on 4 vCPUs (AMD EPYC), summing to 23 s.", "Together these used 17 vCPU-minutes."]}}